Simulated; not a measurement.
{"guest": "Hf", "face": "RuAl(110)", "about": "Hf in place of Ru, from the face inwards. That bears on whether it gathers at the face of a growing film of RuAl, or is buried in it. The face was cut from the crystal with a = 2.99 Å, with Al and Ru outermost. In r²SCAN+rVV10 a thinner clean slab has a lower magnetic state, which isn't used.", "method": "Plane-wave PAW DFT in VASP 6.6.1, with its usual datasets at 450 eV. rev-vdW-DF2 made the structures, from the proposals of the learned potential PET-MAD. RPBE, BEEF-vdW and r²SCAN+rVV10 are single points on those, with all lengths scaled to each one's own lattice. The face is an ideal one, in a small cell with no other defect, and energies are electronic unless they say otherwise. The slab is Al36Ru36, 10.6 Å thick with its lowest 24 atoms held, in a cell of 0.76 nm² by 24.1 Å. Its k-mesh is 3×3 for structures and 4×4 shifted for energies, which are extrapolated from a Gaussian smearing of 0.2 eV, and have a dipole correction. The slab's runs have no spin, and each state was tested for a magnet from one start in rev-vdW-DF2. Against rev-vdW-DF2's, lengths are +1.0% in RPBE, +0.6% in BEEF-vdW, -0.4% in r²SCAN+rVV10. The guest is counted from solid Hf, and the atom that it replaces from solid Ru, which needn't be in equilibrium with this compound.", "search": "One Ru atom was replaced in each of 3 of its planes. At each site, PET-MAD relaxed 32 starts up to 1.5 Å off the site, and DFT the lowest one or two that stayed within 2.4 Å of it and left the other atoms on theirs. Any structure in which whole planes of the film had slid was set aside, even if lower, since these values are for the unfaulted film. The guest may be lower between the atoms, on top of the face, or where a neighbour has filled the site, none of which is sought here, and nor is any barrier.", "known_errors": ["Our check against measurements, mostly quoted ones, had only lone atoms in pure metals, with no halogen and only two on a lattice site. It added the interstitials' zero-point energies. For the deepest H's energy against the enthalpy of solution in the bulk, in 14 cases (H), rev-vdW-DF2 was off by a mean 0.11 eV (24% of their mean size), and by 21% in the changes between them, which met our mark. The first figure is 42% in RPBE, 52% in BEEF-vdW and 23% in r²SCAN+rVV10. For the face's state against the deepest, beside the enthalpy of segregation, in 15 cases (C, S, Si and H), rev-vdW-DF2 was off by a mean 0.29 eV (23% of their mean size), and by 56% in the changes between them, which missed our mark. The first figure is 25% in RPBE, 25% in BEEF-vdW and 30% in r²SCAN+rVV10. Those on a lattice site were off by 0.70 eV (50%) and 0.75 eV (79%), against measurements that we had marked beforehand as weak.", "In random samples, the differences between a case's states and tops moved by a mean 0.01 eV (1% of their mean size) and at most 0.10 eV, in 174 cases, with two more k-points each way in rev-vdW-DF2. Lone atoms' formation energies then moved by a mean 0.01 eV (1% of their mean size) and at most 0.14 eV, in 171 cases. The Bader charges' grid wasn't tested.", "Our DFT code, a second code with its own datasets, differed on the energies between states and tops by a mean 0.02 eV (1% of their mean size) and at most 0.14 eV, in 122 cases, and in r²SCAN+rVV10 by a mean 0.02 eV (1% of their mean size) and at most 0.15 eV, in 122 cases. It didn't repeat the formation energies.", "On lattice sites, a larger slab moved those differences in rev-vdW-DF2 by a mean 0.11 eV (13% of their mean size) and at most 0.53 eV, in 18 cases, and the formation energies by a mean 0.09 eV (5% of their mean size) and at most 0.59 eV, in 20 cases.", "Between the atoms, a larger slab moved those differences in rev-vdW-DF2 by a mean 0.08 eV (4% of their mean size) and at most 0.37 eV, in 9 cases, and the formation energies by a mean 0.05 eV (4% of their mean size) and at most 0.20 eV, in 9 cases.", "With three times the starts, on the same potential, 1 of 119 states and 1 of 15 tops were new or over 0.05 eV lower."], "sites": [{"site_under_the_outermost_atoms_Å": 0.0, "the_guest_lies": "in the site", "formation_energy_eV": {"rev-vdW-DF2": -0.68, "RPBE": -0.55, "BEEF-vdW": -0.46, "r²SCAN+rVV10": -0.68, "range": "0.22 eV, 37% of their mean size", "signs": "agree"}, "energy_over_that_at_4.2_Å_eV": {"rev-vdW-DF2": -0.89, "RPBE": -0.77, "BEEF-vdW": -0.7, "r²SCAN+rVV10": -0.85, "range": "0.19 eV, 24% of their mean size", "signs": "agree"}, "in_rev-vdW-DF2": {"move_off_the_site_Å": 0.03, "height_over_the_clean_face's_outermost_atoms_Å": 0.01, "nearest_neighbours_Å": {"Ru": [2.75, 2.76, 2.86, 2.86], "Al": [2.78, 2.78, 2.79, 2.79, 2.85, 2.86]}, "bader_charge_e": 1.1, "largest_move_of_a_film_atom_Å": 0.29, "it_and_its_neighbours_Å": "Hf 0.00 0.00 0.01; Ru -1.86 -0.65 -1.91; Ru 1.87 0.65 -1.91; Al -1.51 -2.33 0.06; Al 1.51 2.33 0.06; Al 0.54 -1.53 -2.26; Al -0.54 1.54 -2.26; Al -2.74 0.80 0.09; Al 2.74 -0.80 0.09; Ru 0.98 -2.69 -0.01; Ru -0.98 2.69 -0.01"}}, {"site_under_the_outermost_atoms_Å": 2.1, "the_guest_lies": "in the site", "formation_energy_eV": {"rev-vdW-DF2": -0.8, "RPBE": -0.63, "BEEF-vdW": -0.6, "r²SCAN+rVV10": -0.74, "range": "0.20 eV, 29% of their mean size", "signs": "agree"}, "energy_over_that_at_4.2_Å_eV": {"rev-vdW-DF2": -1.0, "RPBE": -0.85, "BEEF-vdW": -0.85, "r²SCAN+rVV10": -0.91, "range": "0.15 eV, 17% of their mean size", "signs": "agree"}, "in_rev-vdW-DF2": {"move_off_the_site_Å": 0.28, "height_over_the_clean_face's_outermost_atoms_Å": -1.83, "nearest_neighbours_Å": {"Ru": [2.59, 2.59, 2.86, 2.86, 3.11, 3.11], "Al": [2.75, 2.75, 2.79, 2.79, 2.85, 2.85, 2.91, 2.91]}, "bader_charge_e": 1.17, "largest_move_of_a_film_atom_Å": 0.49, "it_and_its_neighbours_Å": "Hf 0.00 0.00 -1.83; Ru -1.80 -0.63 -0.08; Ru 1.80 0.63 -0.08; Al -1.55 -2.26 -2.11; Al 1.55 2.26 -2.11; Al 2.67 -0.77 -2.11; Al -2.67 0.77 -2.11; Al -0.57 1.65 0.42; Al 0.57 -1.65 0.42; Ru 0.96 -2.69 -2.06; Ru -0.96 2.69 -2.06; Al 0.52 -1.47 -4.30; Al -0.52 1.47 -4.30; Ru -1.95 -0.69 -4.16; Ru 1.95 0.69 -4.16"}}, {"site_under_the_outermost_atoms_Å": 4.2, "the_guest_lies": "in the site", "formation_energy_eV": {"rev-vdW-DF2": 0.21, "RPBE": 0.22, "BEEF-vdW": 0.24, "r²SCAN+rVV10": 0.17, "range": "0.07 eV, 33% of their mean size", "signs": "agree"}, "in_rev-vdW-DF2": {"move_off_the_site_Å": 0.11, "height_over_the_clean_face's_outermost_atoms_Å": -4.11, "nearest_neighbours_Å": {"Al": [2.75, 2.76, 2.79, 2.79, 2.79, 2.79, 2.82, 2.82], "Ru": [2.78, 2.78, 2.85, 2.85, 2.95, 2.95]}, "bader_charge_e": 1.12, "largest_move_of_a_film_atom_Å": 0.3, "it_and_its_neighbours_Å": "Hf 0.00 0.00 -4.11; Al -1.57 -2.27 -4.19; Al 1.56 2.27 -4.20; Ru 1.87 0.66 -2.17; Ru -1.87 -0.66 -2.17; Al 0.54 -1.55 -1.86; Al -0.54 1.55 -1.86; Al 2.68 -0.76 -4.20; Al -2.68 0.77 -4.20; Al -0.52 1.49 -6.45; Al 0.53 -1.49 -6.45; Ru 0.96 -2.68 -4.17; Ru -0.96 2.69 -4.17; Ru -1.92 -0.68 -6.24; Ru 1.92 0.68 -6.25"}}], "run_times": ["rev-vdW-DF2 single points on a crystal at several volumes in VASP, 3 runs (2 atoms): 280 to 379 s each on 16 vCPUs (AMD EPYC, Intel Xeon).", "RPBE single points on a crystal at several volumes in VASP, 3 runs (2 atoms): 29 to 45 s each on 16 vCPUs (AMD EPYC).", "BEEF-vdW single points on a crystal at several volumes in VASP, 3 runs (2 atoms): 378 to 448 s each on 16 vCPUs (AMD EPYC).", "r²SCAN+rVV10 single points on a crystal at several volumes in VASP, 3 runs (2 atoms): 96 to 334 s each on 16 vCPUs (AMD EPYC, Intel Xeon).", "a search with the learned potential PET-MAD, 4 runs (72 atoms): 43 to 58 s each on 16 vCPUs (AMD EPYC, Intel Xeon).", "rev-vdW-DF2 relaxation of a slab in VASP, with the learned potential PET-MAD choosing the steps, 5 runs (72 atoms): 670 to 1,067 s each on 16 vCPUs (AMD EPYC, Intel Xeon).", "rev-vdW-DF2 single point on a slab in VASP, with Bader's charges by critic2, 4 runs (72 atoms): 569 to 912 s each on 16 vCPUs (AMD EPYC, Intel Xeon).", "RPBE, BEEF-vdW and r²SCAN+rVV10 single points on a slab in VASP, 4 runs (72 atoms): 2,503 to 4,857 s each on 16 vCPUs (AMD EPYC, Intel Xeon).", "rev-vdW-DF2 test for spin in VASP, 4 runs (72 atoms): 2,220 to 9,044 s each on 16 vCPUs (AMD EPYC, Intel Xeon)."]}